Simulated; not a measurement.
{"material": "β-Al₁.₂₅In₀.₂₅Ga₀.₅O₃/β-Ga₂O₃ on β-Al₀.₂₅Ga₁.₇₅O₃(010)", "family": "junctions of β-Ga₂O₃'s alloys", "design": {"substrate": "beta-Al0.25Ga1.75O3", "face": "010", "first": "beta-Al1.25In0.25Ga0.5O3", "second": "beta-Ga2O3"}, "junction": "β-Al₁.₂₅In₀.₂₅Ga₀.₅O₃/β-Ga₂O₃ on β-Al₀.₂₅Ga₁.₇₅O₃(010)", "structure": "β-gallia", "substrate": "β-Al₀.₂₅Ga₁.₇₅O₃", "face": "(010)", "method": {"program": "dft", "version": "0.2.0 for most permittivities and relaxations of superlattices", "settings": "PAW at 520 eV. Each layer is relaxed in r²SCAN as a strained bulk crystal. Its band edges are those of a dielectric-dependent hybrid, which is PBE0 with its share of exact exchange set once to the inverse of the layer's electronic permittivity in r²SCAN. r²SCAN adds the shifts from a finer k-mesh and from spin–orbit coupling. The potentials at the atoms of an r²SCAN superlattice line up the two layers, whose middles are held while the interfaces relax, and the barriers are the mean of its two interfaces'."}, "check_against_measurements": {"summary": "The barrier for electrons was compared with 10 measured junctions of β-(Al,Ga)₂O₃ on β-Ga₂O₃ (Bhuiyan et al., 2020, 2021 and 2023; Wakabayashi et al., 2018), each a valence offset from photoemission plus measured gaps, with up to 52% Al, which was rounded to eighths. Its mean error was 0.07 eV in a value and 0.12 eV in a change between two junctions, but nine of the ten come from one laboratory and are uncertain by 0.15 to 0.2 eV, and four are on (100), which isn't offered here since its calculated value depends by up to 0.2 eV on where the alloy's cell is cut. The barrier for holes, on which the type of alignment rests, failed its check, and the face's effect, alloys with In or more Al, other substrates and the gaps are unchecked.", "properties": {"barrier for electrons": {"bar": "met", "least_change_taken_as_resolved": "0.2 eV"}}, "failed": {"barrier for holes": "an error in a change of 0.133 eV, against a bar of 0.06 and 0.125 for predicting no change"}}, "warnings": "An alloy is one small ordered cell, the interfaces are undoped, and the atoms don't vibrate. Whether a layer could be grown, or would relax its strain, separate or take another structure, is untested.", "definitions": "The barrier for electrons is the second layer's conduction edge less the first's, and that for holes is the first's valence edge less the second's. Of the four methods, the last is the result, and the only one that the check against measurements speaks of. The substrate only sets the lattice in the plane. Strain is positive under tension, against a lattice that in an alloy is interpolated linearly between calculated ones.", "barriers_from_the_first_layer_into_the_second_eV": {"r²SCAN": {"electrons": -0.696, "holes": 0.172}, "HSE06": {"electrons": -0.613, "holes": 0.142}, "dielectric-dependent hybrid": {"electrons": -0.746, "holes": -0.113}, "that hybrid with spin–orbit coupling": {"electrons": -0.746, "holes": -0.112}}, "calculated_alignment": "straddling (type I)", "layers": [{"material": "β-Al₁.₂₅In₀.₂₅Ga₀.₅O₃", "is_an_ordered_model_of_an_alloy": true, "strains_along_the_cell_vectors_in_the_plane_percent": [0.73, 0.34], "principal_strains_in_the_plane_percent": [0.07, 0.84], "strain_along_the_growth_percent": -0.34, "mean_bonds_A": {"In–O": 2.129, "Al–O": 1.952, "Al–O in tetrahedra": 1.785, "Ga–O in tetrahedra": 1.839}, "electronic_permittivity_r2scan": 3.31, "share_of_exact_exchange": 0.302, "orbitals_of_the_edges_r2scan": {"valence": {"O 2p": 0.978, "Al 3p": 0.013}, "conduction": {"O 2s": 0.276, "O 2p": 0.115, "In 5s": 0.18, "In 5p": 0.007, "Al 3s": 0.152, "Al 3p": 0.015, "Ga 4s": 0.25}}, "gap_eV": {"r²SCAN": 3.601, "HSE06": 4.696, "dielectric-dependent hybrid": 5.965, "that hybrid with spin–orbit coupling": 5.965}, "structure_before_relaxing_A": {"symbols": ["O", "O", "O", "O", "O", "O", "O", "O", "O", "O", "O", "O", "In", "Al", "Al", "Al", "Al", "Al", "Ga", "Ga"], "cell": [[5.785, 0.0, 0.0], [-2.9179, 11.843862, 0.0], [0.0, 0.0, 2.99681]], "positions": [[0.154896, 1.954237, 0.0], [2.752158, 2.048988, 0.0], [0.039466, 5.874555, 0.0], [2.827633, 5.969306, 0.0], [0.114941, 9.794874, 0.0], [2.712203, 9.889625, 0.0], [4.286583, 0.047375, 1.498405], [1.573892, 3.872943, 1.498405], [4.171153, 3.967694, 1.498405], [-1.304054, 7.876168, 1.498405], [1.293208, 7.970919, 1.498405], [-1.419484, 11.796486, 1.498405], [2.976424, 4.026913, 0.0], [-0.109324, 7.816949, 0.0], [1.349626, 1.895018, 1.498405], [1.517474, 9.948844, 1.498405], [4.336464, 1.065948, 0.0], [-1.469364, 10.777914, 0.0], [-0.010414, 4.855983, 1.498405], [2.877514, 6.987878, 1.498405]]}, "structure_after_relaxing_A": {"symbols": ["O", "O", "O", "O", "O", "O", "O", "O", "O", "O", "O", "O", "In", "Al", "Al", "Al", "Al", "Al", "Ga", "Ga"], "cell": [[5.785, 0.0, 0.0], [-2.9179, 11.843862, 0.0], [0.0, 0.0, 2.994796]], "positions": [[0.131343, 1.698733, 0.0], [2.702683, 1.826393, -0.0], [0.103911, 6.037183, 0.0], [2.863995, 6.146918, 0.0], [0.091547, 9.841936, 0.0], [2.675088, 9.962293, 0.0], [4.259897, 0.017363, 1.497398], [1.427371, 3.71538, 1.497398], [4.36467, 3.918893, 1.497398], [-1.204866, 7.962797, 1.497398], [1.28476, 8.112697, 1.497398], [-1.460113, 11.672566, 1.497398], [2.94779, 4.014242, 0.0], [-0.046363, 7.925253, 0.0], [1.284866, 1.698968, 1.497398], [1.482055, 10.021408, 1.497398], [4.298935, 0.960659, -0.0], [-1.499795, 10.73519, -0.0], [0.045089, 4.967505, 1.497398], [2.918134, 7.202242, 1.497398]]}}, {"material": "β-Ga₂O₃", "is_an_ordered_model_of_an_alloy": false, "strains_along_the_cell_vectors_in_the_plane_percent": [-0.41, -0.46], "principal_strains_in_the_plane_percent": [-0.48, -0.41], "strain_along_the_growth_percent": 0.27, "mean_bonds_A": {"Ga–O": 1.994, "Ga–O in tetrahedra": 1.841}, "electronic_permittivity_r2scan": 3.76, "share_of_exact_exchange": 0.266, "orbitals_of_the_edges_r2scan": {"valence": {"O 2p": 0.986, "Ga 4p": 0.005, "Ga 3d": 0.007}, "conduction": {"O 2s": 0.32, "O 2p": 0.01, "Ga 4s": 0.66, "Ga 4p": 0.01}}, "gap_eV": {"r²SCAN": 3.076, "HSE06": 4.225, "dielectric-dependent hybrid": 5.106, "that hybrid with spin–orbit coupling": 5.107}, "structure_before_relaxing_A": {"symbols": ["O", "O", "O", "O", "O", "O", "O", "O", "O", "O", "O", "O", "Ga", "Ga", "Ga", "Ga", "Ga", "Ga", "Ga", "Ga"], "cell": [[5.785, 0.0, 0.0], [-2.9179, 11.843862, 0.0], [0.0, 0.0, 3.047079]], "positions": [[0.154896, 1.954237, 0.0], [2.752158, 2.048988, 0.0], [0.039466, 5.874555, 0.0], [2.827633, 5.969306, 0.0], [0.114941, 9.794874, 0.0], [2.712203, 9.889625, 0.0], [4.286583, 0.047375, 1.523539], [1.573892, 3.872943, 1.523539], [4.171153, 3.967694, 1.523539], [-1.304054, 7.876168, 1.523539], [1.293208, 7.970919, 1.523539], [-1.419484, 11.796486, 1.523539], [2.976424, 4.026913, 0.0], [-0.109324, 7.816949, 0.0], [1.349626, 1.895018, 1.523539], [1.517474, 9.948844, 1.523539], [4.336464, 1.065948, 0.0], [-1.469364, 10.777914, 0.0], [-0.010414, 4.855983, 1.523539], [2.877514, 6.987878, 1.523539]]}, "structure_after_relaxing_A": {"symbols": ["O", "O", "O", "O", "O", "O", "O", "O", "O", "O", "O", "O", "Ga", "Ga", "Ga", "Ga", "Ga", "Ga", "Ga", "Ga"], "cell": [[5.785, 0.0, 0.0], [-2.9179, 11.843862, 0.0], [0.0, 0.0, 3.047164]], "positions": [[0.150551, 1.952329, -0.0], [2.751075, 2.05019, -0.0], [0.031508, 5.878118, -0.0], [2.835592, 5.965744, -0.0], [0.116024, 9.793672, -0.0], [2.716549, 9.891533, -0.0], [4.294542, 0.043813, 1.523582], [1.574974, 3.871741, 1.523582], [4.175499, 3.969602, 1.523582], [-1.3084, 7.87426, 1.523582], [1.292125, 7.972121, 1.523582], [-1.427442, 11.800049, 1.523582], [2.973762, 4.039016, -0.0], [-0.106662, 7.804845, 0.0], [1.352288, 1.882915, 1.523582], [1.514812, 9.960947, 1.523582], [4.333182, 1.069778, -0.0], [-1.466082, 10.774084, 0.0], [-0.007132, 4.852153, 1.523582], [2.874232, 6.991709, 1.523582]]}}], "superlattice": {"thicknesses_A": {"β-Al₁.₂₅In₀.₂₅Ga₀.₅O₃": 10.5, "β-Ga₂O₃": 10.7}, "atoms_held": [2, 5, 9, 12, 16, 19, 22, 25, 29, 32, 36, 39, 44, 47, 50, 53, 58, 61, 64, 67, 71, 74, 78, 81, 85, 88, 93, 96, 100, 103, 107, 110, 113, 116, 121, 124, 127, 130, 135, 138], "structure_before_relaxing_A": {"symbols": ["O", "O", "O", "O", "O", "O", "O", "O", "O", "O", "O", "O", "O", "O", "O", "O", "O", "O", "O", "O", "O", "O", "O", "O", "O", "O", "O", "O", "O", "O", "O", "O", "O", "O", "O", "O", "O", "O", "O", "O", "O", "O", "In", "In", "In", "In", "Al", "Al", "Al", "Al", "Al", "Al", "Al", "Al", "Al", "Al", "Al", "Al", "Al", "Al", "Al", "Al", "Al", "Ga", "Ga", "Ga", "Ga", "Ga", "Ga", "Ga", "O", "O", "O", "O", "O", "O", "O", "O", "O", "O", "O", "O", "O", "O", "O", "O", "O", "O", "O", "O", "O", "O", "O", "O", "O", "O", "O", "O", "O", "O", "O", "O", "O", "O", "O", "O", "O", "O", "O", "O", "O", "O", "Ga", "Ga", "Ga", "Ga", "Ga", "Ga", "Ga", "Ga", "Ga", "Ga", "Ga", "Ga", "Ga", "Ga", "Ga", "Ga", "Ga", "Ga", "Ga", "Ga", "Ga", "Ga", "Ga", "Ga", "Ga", "Ga", "Ga", "Ga"], "cell": [[5.785, 0.0, 0.0], [-2.9179, 11.843862, 0.0], [0.0, 0.0, 21.14686]], "positions": [[0.131343, 1.698733, 0.0], [0.131343, 1.698733, 2.994796], [0.131343, 1.698733, 5.989592], [0.131343, 1.698733, 8.984388], [2.702683, 1.826393, 2.994796], [2.702683, 1.826393, 5.989592], [2.702683, 1.826393, 8.984388], [0.103911, 6.037183, 0.0], [0.103911, 6.037183, 2.994796], [0.103911, 6.037183, 5.989592], [0.103911, 6.037183, 8.984388], [2.863995, 6.146918, 2.994796], [2.863995, 6.146918, 5.989592], [2.863995, 6.146918, 8.984388], [0.091547, 9.841936, 0.0], [0.091547, 9.841936, 2.994796], [0.091547, 9.841936, 5.989592], [0.091547, 9.841936, 8.984388], [2.675088, 9.962293, 2.994796], [2.675088, 9.962293, 5.989592], [2.675088, 9.962293, 8.984388], [4.259897, 0.017363, 1.497398], [4.259897, 0.017363, 4.492194], [4.259897, 0.017363, 7.48699], [1.427371, 3.71538, 1.497398], [1.427371, 3.71538, 4.492194], [1.427371, 3.71538, 7.48699], [1.427371, 3.71538, 10.481786], [4.36467, 3.918893, 1.497398], [4.36467, 3.918893, 4.492194], [4.36467, 3.918893, 7.48699], [-1.204866, 7.962797, 1.497398], [-1.204866, 7.962797, 4.492194], [-1.204866, 7.962797, 7.48699], [-1.204866, 7.962797, 10.481786], [1.28476, 8.112697, 1.497398], [1.28476, 8.112697, 4.492194], [1.28476, 8.112697, 7.48699], [-1.460113, 11.672566, 1.497398], [-1.460113, 11.672566, 4.492194], [-1.460113, 11.672566, 7.48699], [-1.460113, 11.672566, 10.481786], [2.94779, 4.014242, 0.0], [2.94779, 4.014242, 2.994796], [2.94779, 4.014242, 5.989592], [2.94779, 4.014242, 8.984388], [-0.046363, 7.925253, 2.994796], [-0.046363, 7.925253, 5.989592], [-0.046363, 7.925253, 8.984388], [1.284866, 1.698968, 1.497398], [1.284866, 1.698968, 4.492194], [1.284866, 1.698968, 7.48699], [1.482055, 10.021408, 1.497398], [1.482055, 10.021408, 4.492194], [1.482055, 10.021408, 7.48699], [1.482055, 10.021408, 10.481786], [4.298935, 0.960659, 0.0], [4.298935, 0.960659, 2.994796], [4.298935, 0.960659, 5.989592], [4.298935, 0.960659, 8.984388], [-1.499795, 10.73519, 2.994796], [-1.499795, 10.73519, 5.989592], [-1.499795, 10.73519, 8.984388], [0.045089, 4.967505, 1.497398], [0.045089, 4.967505, 4.492194], [0.045089, 4.967505, 7.48699], [2.918134, 7.202242, 1.497398], [2.918134, 7.202242, 4.492194], [2.918134, 7.202242, 7.48699], [2.918134, 7.202242, 10.481786], [0.150551, 1.952329, 12.005368], [0.150551, 1.952329, 15.052532], [0.150551, 1.952329, 18.099696], [2.751075, 2.05019, 12.005368], [2.751075, 2.05019, 15.052532], [2.751075, 2.05019, 18.099696], [2.751075, 2.05019, 0.0], [0.031508, 5.878118, 12.005368], [0.031508, 5.878118, 15.052532], [0.031508, 5.878118, 18.099696], [2.835592, 5.965744, 12.005368], [2.835592, 5.965744, 15.052532], [2.835592, 5.965744, 18.099696], [2.835592, 5.965744, 0.0], [0.116024, 9.793672, 12.005368], [0.116024, 9.793672, 15.052532], [0.116024, 9.793672, 18.099696], [2.716549, 9.891533, 12.005368], [2.716549, 9.891533, 15.052532], [2.716549, 9.891533, 18.099696], [2.716549, 9.891533, 0.0], [4.294542, 0.043813, 10.481786], [4.294542, 0.043813, 13.52895], [4.294542, 0.043813, 16.576114], [4.294542, 0.043813, 19.623278], [1.574974, 3.871741, 13.52895], [1.574974, 3.871741, 16.576114], [1.574974, 3.871741, 19.623278], [4.175499, 3.969602, 10.481786], [4.175499, 3.969602, 13.52895], [4.175499, 3.969602, 16.576114], [4.175499, 3.969602, 19.623278], [-1.3084, 7.87426, 13.52895], [-1.3084, 7.87426, 16.576114], [-1.3084, 7.87426, 19.623278], [1.292125, 7.972121, 10.481786], [1.292125, 7.972121, 13.52895], [1.292125, 7.972121, 16.576114], [1.292125, 7.972121, 19.623278], [-1.427442, 11.800049, 13.52895], [-1.427442, 11.800049, 16.576114], [-1.427442, 11.800049, 19.623278], [2.973762, 4.039016, 12.005368], [2.973762, 4.039016, 15.052532], [2.973762, 4.039016, 18.099696], [-0.106662, 7.804845, 12.005368], [-0.106662, 7.804845, 15.052532], [-0.106662, 7.804845, 18.099696], [-0.106662, 7.804845, 0.0], [1.352288, 1.882915, 10.481786], [1.352288, 1.882915, 13.52895], [1.352288, 1.882915, 16.576114], [1.352288, 1.882915, 19.623278], [1.514812, 9.960947, 13.52895], [1.514812, 9.960947, 16.576114], [1.514812, 9.960947, 19.623278], [4.333182, 1.069778, 12.005368], [4.333182, 1.069778, 15.052532], [4.333182, 1.069778, 18.099696], [-1.466082, 10.774084, 12.005368], [-1.466082, 10.774084, 15.052532], [-1.466082, 10.774084, 18.099696], [-1.466082, 10.774084, 0.0], [-0.007132, 4.852153, 10.481786], [-0.007132, 4.852153, 13.52895], [-0.007132, 4.852153, 16.576114], [-0.007132, 4.852153, 19.623278], [2.874232, 6.991709, 13.52895], [2.874232, 6.991709, 16.576114], [2.874232, 6.991709, 19.623278]]}, "structure_after_relaxing_A": {"symbols": ["O", "O", "O", "O", "O", "O", "O", "O", "O", "O", "O", "O", "O", "O", "O", "O", "O", "O", "O", "O", "O", "O", "O", "O", "O", "O", "O", "O", "O", "O", "O", "O", "O", "O", "O", "O", "O", "O", "O", "O", "O", "O", "In", "In", "In", "In", "Al", "Al", "Al", "Al", "Al", "Al", "Al", "Al", "Al", "Al", "Al", "Al", "Al", "Al", "Al", "Al", "Al", "Ga", "Ga", "Ga", "Ga", "Ga", "Ga", "Ga", "O", "O", "O", "O", "O", "O", "O", "O", "O", "O", "O", "O", "O", "O", "O", "O", "O", "O", "O", "O", "O", "O", "O", "O", "O", "O", "O", "O", "O", "O", "O", "O", "O", "O", "O", "O", "O", "O", "O", "O", "O", "O", "Ga", "Ga", "Ga", "Ga", "Ga", "Ga", "Ga", "Ga", "Ga", "Ga", "Ga", "Ga", "Ga", "Ga", "Ga", "Ga", "Ga", "Ga", "Ga", "Ga", "Ga", "Ga", "Ga", "Ga", "Ga", "Ga", "Ga", "Ga"], "cell": [[5.785, 0.0, 0.0], [-2.9179, 11.843862, 0.0], [0.0, 0.0, 21.14686]], "positions": [[0.111437, 1.776695, 0.054463], [0.122171, 1.730858, 3.01277], [0.131343, 1.698733, 5.989592], [0.097888, 1.770599, 8.926668], [2.704854, 1.837409, 3.015131], [2.702683, 1.826393, 5.989592], [2.728433, 1.858804, 8.934483], [0.061144, 5.917382, -0.045848], [0.097509, 6.016188, 2.983648], [0.103911, 6.037183, 5.989592], [0.066979, 5.991497, 9.016917], [2.858655, 6.131078, 3.009084], [2.863995, 6.146918, 5.989592], [2.840791, 6.127391, 8.968584], [0.133534, 9.832096, 0.038667], [0.092201, 9.84356, 3.001036], [0.091547, 9.841936, 5.989592], [0.084386, 9.822141, 8.988272], [2.676887, 9.962214, 3.011693], [2.675088, 9.962293, 5.989592], [2.673866, 9.95973, 8.965571], [4.271484, 0.017029, 1.509607], [4.259897, 0.017363, 4.492194], [4.256683, 0.006484, 7.47742], [1.452851, 3.718404, 1.480691], [1.427371, 3.71538, 4.492194], [1.445946, 3.725321, 7.503972], [1.50619, 3.821717, 10.593614], [4.354332, 3.898707, 1.466804], [4.36467, 3.918893, 4.492194], [4.357732, 3.931929, 7.507298], [-1.233298, 7.951183, 1.558032], [-1.204866, 7.962797, 4.492194], [-1.204366, 7.951544, 7.485087], [-1.258915, 7.920126, 10.443739], [1.286675, 8.090819, 1.567976], [1.28476, 8.112697, 4.492194], [1.279332, 8.101263, 7.481133], [-1.457446, 11.735929, 1.567219], [-1.460113, 11.672566, 4.492194], [-1.460071, 11.681668, 7.48333], [-1.447352, 11.71122, 10.428196], [2.973854, 4.025665, -0.065032], [2.957277, 4.015743, 2.986228], [2.94779, 4.014242, 5.989592], [2.976471, 4.026324, 9.04156], [-0.039878, 7.908753, 3.011257], [-0.046363, 7.925253, 5.989592], [-0.055114, 7.889667, 8.983455], [1.295398, 1.746366, 1.532812], [1.284866, 1.698968, 4.492194], [1.298603, 1.720631, 7.463549], [1.472295, 10.008459, 1.53802], [1.482055, 10.021408, 4.492194], [1.480858, 10.010082, 7.479341], [1.477961, 9.988871, 10.451035], [4.305095, 0.988074, 0.033493], [4.300643, 0.970566, 3.004287], [4.298935, 0.960659, 5.989592], [4.30035, 0.963988, 8.957606], [-1.499439, 10.728044, 3.011688], [-1.499795, 10.73519, 5.989592], [-1.499836, 10.723219, 8.964435], [0.047178, 4.925888, 1.499], [0.045089, 4.967505, 4.492194], [0.054198, 4.959996, 7.490153], [2.901754, 7.183645, 1.509653], [2.918134, 7.202242, 4.492194], [2.916975, 7.195913, 7.489077], [2.88611, 7.109771, 10.508507], [0.141587, 1.858032, 12.002574], [0.150551, 1.952329, 15.052532], [0.148125, 1.895046, 18.096523], [2.734613, 2.017105, 12.007349], [2.751075, 2.05019, 15.052532], [2.735277, 2.026358, 18.096681], [2.726238, 1.860726, 0.049402], [0.06066, 5.945689, 12.044615], [0.031508, 5.878118, 15.052532], [0.054272, 5.923529, 18.066263], [2.841132, 5.999628, 11.98715], [2.835592, 5.965744, 15.052532], [2.840656, 5.977122, 18.115137], [2.851236, 6.132354, 0.013758], [0.129126, 9.82067, 11.962584], [0.116024, 9.793672, 15.052532], [0.122721, 9.813292, 18.088594], [2.665406, 9.902712, 11.932428], [2.716549, 9.891533, 15.052532], [2.706893, 9.887529, 18.109658], [2.6743, 9.892287, 0.070346], [4.270746, 0.003763, 10.441769], [4.283157, 0.034531, 13.533684], [4.294542, 0.043813, 16.576114], [4.289986, 0.065644, 19.673731], [1.565958, 3.866224, 13.533443], [1.574974, 3.871741, 16.576114], [1.51391, 3.816611, 19.526107], [4.268221, 3.948166, 10.670502], [4.17688, 3.980707, 13.555227], [4.175499, 3.969602, 16.576114], [4.259622, 3.926778, 19.453513], [-1.316527, 7.905777, 13.526572], [-1.3084, 7.87426, 16.576114], [-1.293031, 7.937677, 19.615558], [1.290548, 8.071294, 10.431866], [1.295029, 7.990553, 13.52661], [1.292125, 7.972121, 16.576114], [1.286048, 8.016522, 19.619217], [-1.438176, 11.768586, 13.513431], [-1.427442, 11.800049, 16.576114], [-1.445048, 11.743193, 19.626611], [2.955621, 4.029027, 12.065792], [2.973762, 4.039016, 15.052532], [2.958736, 4.0211, 18.049808], [-0.103164, 7.857479, 12.003249], [-0.106662, 7.804845, 15.052532], [-0.096793, 7.840488, 18.088709], [-0.087063, 7.857984, -0.00455], [1.295197, 1.789764, 10.460431], [1.343861, 1.85133, 13.517556], [1.352288, 1.882915, 16.576114], [1.293322, 1.807447, 19.648678], [1.520282, 9.967259, 13.516218], [1.514812, 9.960947, 16.576114], [1.514029, 9.995379, 19.645303], [4.302476, 1.020447, 11.98116], [4.333182, 1.069778, 15.052532], [4.313723, 1.053036, 18.114755], [-1.49323, 10.746205, 11.982738], [-1.466082, 10.774084, 15.052532], [-1.47355, 10.76234, 18.086885], [-1.491282, 10.75309, 0.024293], [0.011589, 4.926998, 10.529376], [-0.008516, 4.86397, 13.528686], [-0.007132, 4.852153, 16.576114], [0.006057, 4.893356, 19.56873], [2.874533, 7.001011, 13.529875], [2.874232, 6.991709, 16.576114], [2.883486, 7.075356, 19.594809]]}}, "run_times": ["r²SCAN relaxation of a strained layer in the DFT code, 2 runs (20 atoms): 21 to 33 s each on 16 vCPUs (AMD EPYC).", "r²SCAN bands and permittivity of a strained layer in the DFT code, 2 runs (20 atoms): 90 to 116 s each on 16 vCPUs (AMD EPYC, Intel Xeon).", "r²SCAN, HSE06, dielectric-dependent hybrid and spin–orbit levels of a strained layer in the DFT code, 2 runs (20 atoms): 97 to 137 s each on 16 vCPUs (AMD EPYC, Intel Xeon).", "r²SCAN relaxation of the superlattice (140 atoms): 93 s on 16 vCPUs (AMD EPYC)."]}